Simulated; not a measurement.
{"formula": "MgCd3S4", "space_group": "P-43m", "property": "point defect", "of": {"defect": "interstitial S"}, "method": {"name": "HSE06 supercell at one k-point, with the atoms held where r²SCAN+rVV10 left them after a search in PBEsol, and corrected for its size", "program": "VASP 6.6.1, with our DFT code for the band gap and the permittivities, and pydefect 0.10.1 for the correction", "known_error": "This sort of defect wasn't checked systematically, but donors' levels deeper than 0.1 eV were 0.3 eV from measured ones on average, and anion vacancies' 0.5 eV."}, "notes": ["Charges from +4 to −2 were calculated, in a supercell of 48 atoms whose images lie 10.0 Å apart. There, at one mean-value k-point, away from Γ, VASP relaxed 25 defect structures with PBEsol, and then, with r²SCAN+rVV10, the best at each charge that the defect held. A relaxation stops, often at its first step in the second functional, once it is predicted to gain under 4 meV more in the first or 8 meV in the second, and that gain is counted. One that runs out of steps may have up to 50 meV left. The size correction (after Kumagai and Oba) uses a static permittivity of 8.1.", "Each charge's spin was chosen at a k-point that splits degenerate levels, and in PBEsol unless another came close there, so a higher one may be the true one. Only its likeliest places were calculated, so a lower one may have been missed. Only the nearest neighbours are listed, so longer bonds may be left out.", "The remaining notes are on the crystal's structure and ground state.", "The gap in r²SCAN+rVV10 is typically 20 to 30% too narrow, by our tests."], "caution": "Some of these results are doubtful; see the notes after them.", "structure": {"cell": {"a": 5.798}, "sites": [["Mg", "1a", 0, 0, 0], ["Cd", "3c", 0, 0.5, 0.5], ["S", "4e", 0.2435, 0.2435, 0.2435]], "relaxed_in": "r²SCAN+rVV10", "starting_structure": "a calculated one from the Alexandria database"}, "values": {"host_band_gap_eV": 2.7, "stable_charges": [2, 1, 0], "transition_levels": [{"charges": "+2/+1", "above_valence_band_eV": 0.54, "below_conduction_band_eV": 2.15}, {"charges": "+1/0", "above_valence_band_eV": 0.61, "below_conduction_band_eV": 2.08}]}, "ground_state": {"method": "r²SCAN+rVV10", "program": "our DFT code", "energy_above_hull_meV_per_atom": 17, "magnetic_order": "none"}, "notes_on_the_results": {"notes": ["VASP then ran HSE06 on seven of the defect's structures and on the perfect cell, with the atoms held. Those are the states that were stable in r²SCAN or might become so, and the hybrid hasn't tested any other charge. The valence-band top is the perfect cell's highest level, moved by r²SCAN's step from its k-point to the true top, and the gap of 2.7 eV is HSE06's by our DFT code.", "As the Fermi level rises through the gap, the defect's charge goes from +2 to +1, then 0. (+2/+1) lies 0.54 eV above the valence-band top and 2.15 eV below the conduction-band bottom. (+1/0) lies 0.61 eV above the valence-band top and 2.08 eV below the conduction-band bottom. No negative state was found to be stable in the gap (though the crossing (0/−2) lies only 0.32 eV inside the conduction band).", "Counting from the valence-band top, the study from r²SCAN+rVV10's energies, in the same gap, has (+2/+1) at 0.29 eV; (+1/0) at 0.64 eV.", "At a charge of 0, it has 1 S at 2.11 Å, 1 Cd at 2.48 Å and 1 Mg at 2.51 Å, and one S atom has moved 1.0 Å away from it. At a charge of +1, with one unpaired electron and 81% of the atoms' spin on two S, it has 1 S at 2.02 Å, and one S atom has moved 1.0 Å away from it. At a charge of +2, it has 2 S at 2.07 to 2.11 Å, and one S atom has moved 0.8 Å off its site.", "The charge +1 is stable by only 0.03 eV, which is within this method's error, so it may not be stable at all. HSE06 often makes so wide a gap too narrow, by a few tenths of an eV or, in the widest, by over 2 eV, so levels may lie further from one edge or both than is given, and one just inside the true gap may be missed."]}, "run_times": {"this_property": ["Our DFT code, r²SCAN single point, 2 runs (8 atoms): 6 s (54 k-points) and 8 s (256 k-points) on 4 vCPUs (AMD EPYC).", "Our DFT code, r²SCAN single point with band energies, 3 runs (8 atoms): from 7 s (54 k-points, bands at 2 k-points) to 9 s (54 k-points, bands at 19 k-points) on 4 vCPUs (AMD EPYC), summing to 24 s.", "Our DFT code, HSE06 single point (8 atoms, 54 k-points): 14 s on 16 vCPUs (AMD EPYC).", "Our DFT code, r²SCAN DFPT Γ-point phonons, permittivity and Born charges with their ground state (8 atoms, 5×5×5 k-mesh, further k-points of its own for the field's response): 25 s on 16 vCPUs (AMD EPYC).", "pydefect, finite-size charge corrections, 41 runs: 1 to 4 s each on 4 vCPUs (AMD EPYC), summing to 87 s.", "Its runs, timed or not, include those on the perfect crystal, and the semilocal search for the defect's structures."]}}